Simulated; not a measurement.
{"formula": "BaSr2", "space_group": "Pnma", "property": "Bader charges", "method": {"name": "r²SCAN, with Bader's analysis of the density", "program": "our DFT code", "known_error": "In our tests on over 100 crystals, our DFT code's and VASP's mean charges of an element differed by 0.01 e in the median, and by about 0.3 e at most, in perchlorates, where our DFT code's match a calculation with all the electrons."}, "notes": ["Sites are numbered by element in the order of the structure's list, and are given only where an element's atoms differ by 0.05 e or more.", "A Bader charge is not an oxidation state: in a salt it's usually smaller, and in an alloy it also counts how the atoms share the space.", "Our own script averages the atoms' charges, and gives any maximum of the density on a bond between two like atoms of a non-metal or metalloid to those atoms."], "caution": "Some of these results are doubtful; see the notes after them.", "values": {"mean_charges_e": null}, "structure": {"cell": {"a": 10.388, "b": 4.591, "c": 15.155}, "sites": [["Ba", "4c", 0.1534, 0.25, 0.0741], ["Sr", "4c", 0.1324, 0.25, 0.776], ["Sr", "4c", 0.0835, 0.25, 0.4]], "relaxed_in": "r²SCAN", "starting_structure": "a calculated one from the Open Quantum Materials Database"}, "ground_state": {"method": "r²SCAN", "program": "our DFT code", "energy_above_hull_meV_per_atom": 0, "magnetic_order": "ferromagnetic", "kind_of_order_is_decided_in_this_method": false}, "notes_on_the_results": {"notes": ["A run for this analysis departs from the ground state's: a moment differs by 0.23 μB. So one of the two isn't converged, or they are in different states. For that reason its figures, which follow, don't count as the crystal's values.", "Bader charges, in e, as each element's mean: Ba +0.47 and Sr −0.14.", "The density has maxima away from the nuclei, whose 0.19 electrons per formula unit belong to no atom.", "Where an element's atoms differ, their charges by site are: Sr1 −0.08 and Sr2 −0.21.", "The atoms' regions have mean volumes, in Å³, of: Ba 53.3 and Sr 61.5. They leave out 2% of the cell, where the density is under 0.001 electrons per bohr³ or belongs to no atom.", "The remaining notes are on the crystal's structure and ground state.", "The crystal's relaxation moved far from the starting structure.", "The magnetic order is undecided, since a rougher run with opposed spins, which are slight within the atomic spheres, ended near or below parallel spins and wasn't followed up. DFT often gives a metal weak moments that the real one lacks, so this one's may not be real."]}, "run_times": {"this_property": ["Our DFT code, r²SCAN single point with Bader charges (12 atoms, 144 k-points, spin-polarised): 5.7 min on 16 vCPUs (AMD EPYC)."]}}